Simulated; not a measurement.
{"defect": "interstitial Cl", "stack": "amorphous HfO₂ between TiN(001) electrodes with 5.2 more O per nm²", "series": ["Interstitial Cl, in a stack of amorphous HfO₂ between TiN(001) electrodes with 5.2 more O per nm², by its depth", "Interstitials at interface 1, in a stack of amorphous HfO₂ between TiN(001) electrodes with 5.2 more O per nm², by the element", "Interstitial Cl at the interface, for amorphous HfO₂ between electrodes, by the electrode"], "model": "The clean cell has 301 atoms and an area of 116 Å², with sides of 10.8 and 10.8 Å. It repeats the electrode and the oxide with no vacuum, so it's a shorted capacitor with two interfaces, whose outer planes of metal are 20.0 Å apart. The electrode is 5 atomic planes of rock-salt TiN(001). It has r²SCAN's lattice. The oxide has 6 O atoms beyond its formula for each interface. So thin a glass lies partly in layers along the electrodes. In r²SCAN this glass's bands lie about 0.3 eV higher in its middle than near its faces, which a charged defect feels, and which the given edges average out. The learned potential PET-MAD melted the oxide and cooled it over 19 ps to its bulk's density, with springs that kept the electrode whole and the layers from mixing. r²SCAN took the lowest of 3 such stacks, tried 14 local disturbances on it (none of the last round lowered it by over 0.06 eV), and relaxed its atoms and period. It is one model, and a real interface has many structures. A barrier comes from a straight line through the oxide's inner potentials, extended towards the metal, though in a glass they can bend. ", "method": "Plane-wave PAW DFT, with waves that fade out about a cutoff of 510 eV and end at 561, a shifted 2×2×1 k-mesh and 0.2 eV of Gaussian smearing, extrapolated to none. The meta-GGA r²SCAN relaxed all the atoms. The screened hybrid HSE06, the meta-GGA LAK and the GGA PBEsol are single points on its structures. Each functional's last run had a search for lower electronic states, and a free spin unless a note says otherwise. A hybrid gives the oxide the widest gap of these, and is the least suited to the metal. The learned potential PET-MAD tried it in 14 voids of this region, and relaxed 28 more starts around the best. r²SCAN relaxed 6 of the resulting forms. Before r²SCAN's lowest form was chosen, another learned potential relaxed 64 distortions of the best so far, and r²SCAN relaxed 3 of the new forms that it gave. The lattice is the clean stack's. Every formation energy includes r²SCAN's step to a 4×4×1 mesh, which is −0.01 eV. The oxide's band edges are its bulk's in the same functional, lined up by the potential at its inner atoms. A glass's lie in the tails of its bands. The cell is neutral, so any charge on the defect comes from the electrodes, whose Fermi level sets it. Every value is for this cell's 8.6 × 10¹³ defects per cm², with no correction to a lone defect. Inside the oxide that density favours smaller charges, lowers a positive defect's levels and raises a negative one's. No value has vibrations or temperature.", "known_errors": "Against 10 measured barriers for electrons, in stacks with stoichiometric interfaces, HSE06 was 1.34 eV off on average (42% of their size), mostly too low. That failed our check, as it did no better between like cases than predicting no change. Against 8 measured barriers for electrons, in stacks with oxidised interfaces, HSE06 was 0.80 eV off on average (25% of their size), mostly too low. That failed our check, as it did no better between like cases than predicting no change. A defect's shift of the barrier had the measured sign in 9 of 9 cases in HSE06, as a median over sites, though 7 of those medians were under 0.1 eV. No formation energy or size of a shift was checked. Where this model's barriers differ from a real gate's, a defect inside the oxide can take another charge there, and its energy differs by about its charge times that. In r²SCAN, doubling the cell's area (at one k-point) lowered the formation energies of charged defects inside the oxide by 0.07 to 0.21 eV in HfO₂ (four cases, averaging 3.5% of their mean size) and by 0.4 to 0.5 eV in SiO₂ (three, 23%). It moved two in amorphous Al₂O₃ by −0.1 and +0.7 eV, the second of which had rebuilt the small cell's glass, and two at an interface by up to 0.06 eV. A harder search, from other random starts, agreed within 0.02 eV in 22 of 23 sampled cases, and lowered one O vacancy in a glass by 1.4 eV (23%). Both used only PET-MAD. Further starts from another learned potential lowered 5 of 50 cases by over 0.1 eV, by a median of 0.4 eV (19%) and up to 4.8, and the method says whether this case had those. No search annealed, so a lower form can still be missed, above all in a glass.", "notes": ["In r²SCAN the bonding also changed over 5 Å from the defect (O152–Hf256, Hf159–O175, O183–Hf273 and O152–Hf218), which is particular to this model, and the bands' shifts include that dipole. Atoms there moved by up to 1.2 Å, so in another cell the energy could differ by half an eV or more."], "conventions": "A formation energy exchanges atoms with Cl₂ molecules. Edges and peaks count from the Fermi level, and the near atoms' places from the defect, with z rising through the oxide from interface 1 to 2. The barrier runs from the Fermi level to the oxide's conduction edge. The bands' shift fades towards a far electrode because the two are shorted. The barrier's shift follows that of the bands back to the nearer interface, and a positive one raises the electrode's effective work function. A peak is one in the density of Kohn–Sham states on the oxide's atoms near the defect, between −5 and +2.8 eV, and isn't a charge transition level. An orbital of both spins that lay wholly on those atoms would count as two states.", "formation_energy_eV": {"HSE06": 0.62, "LAK": 0.57, "r²SCAN": 0.33, "PBEsol": 0.32}, "shift_of_that_barrier_eV": {"HSE06": -0.22, "LAK": -0.18, "r²SCAN": -0.18, "PBEsol": -0.16}, "agreement_of_the_functionals": {"formation_energy": "the same sign in all, with a spread of 0.30 eV, or 65% of its mean size", "shift_of_the_barrier": "the same sign in all, with a spread of 0.06 eV, or 32% of its mean size"}, "relaxed_structure": {"r²SCAN": {"bonds_angstrom": {"Cl302": {"Ti129": 2.43, "Hf199": 2.64}}, "new_bonds_between_host_atoms_angstrom": {"Ti116–O287": 1.94, "Ti126–O287": 1.91, "O152–Hf256": 2.46, "Hf159–O175": 2.56, "Hf164–O265": 2.41, "O183–Hf273": 2.43, "Hf266–O268": 2.56}, "broken_bonds_angstrom": {"N82–Ti116": 2.79, "N92–Ti126": 2.84, "Ti129–O287": 3.82, "O152–Hf218": 3.22, "Hf164–O192": 3.55, "O188–Hf199": 2.9, "Hf199–O265": 3.36}, "largest_move_of_a_host_atom_angstrom": {"within 5 Å": 2.94, "beyond": 1.16}, "near_atoms_angstrom": {"Cl302": [0.0, 0.0, 0.0], "Ti129": [-0.06, -0.03, -2.43], "Hf199": [-1.01, 2.07, 1.29], "O212": [0.06, -2.05, 2.16], "O188": [1.21, 2.74, -0.46], "O294": [-2.81, 1.16, 0.02], "O145": [0.39, 1.08, 2.86], "O192": [2.56, -1.71, -0.54], "N121": [2.05, 0.43], "N111": [-2.08, -0.4, -2.42], "N122": [-0.43, 1.99, -2.52], "N127": [0.38, -2.08, -2.49], "O220": [-1.7, -2.81, -0.42], "O209": [-2.11, 0.81], "O216": [2.89, -0.37, 1.62], "O287": [-1.48, 2.95, -0.5], "Ti116": [-2.41, 1.77, -1.73]}}}, "other_minima_without_the_electronic_search": {"r²SCAN": [{"eV_higher": 0.7, "bonded_to": "one Hf and one Ti"}, {"eV_higher": 0.94, "bonded_to": "two Ti and one Hf"}, {"eV_higher": 1.14, "bonded_to": "two Hf and one Ti"}, {"eV_higher": 1.59, "bonded_to": "three Hf and two Ti"}, {"eV_higher": 1.63, "bonded_to": "two Hf and one Ti"}]}, "electrons": {"HSE06": {"those_edges_as_the_layer_of_defects_shifts_them_eV": {"valence": -2.91, "conduction": 2.64}, "peaks_that_it_adds_in_that_gap": "none found", "bader_electrons_gained_by_the_electrode": -0.67, "bader_charges": {"Cl302": -0.69, "Ti129": 2.05, "Hf199": 2.75}, "their_changes_from_the_clean_stack": {"Ti129": -0.06, "Hf199": -0.06}, "spin_on_the_near_atoms_muB": 0.0, "shift_of_the_oxide's_bands_eV_by_distance_from_that_interface": {"4 Å": -0.13, "8 Å": -0.14, "10 Å": -0.11, "13 Å": -0.05, "16 Å": -0.01}}, "LAK": {"those_edges_as_the_layer_of_defects_shifts_them_eV": {"valence": -2.25, "conduction": 2.33}, "peaks_that_it_adds_in_that_gap": "none found", "bader_electrons_gained_by_the_electrode": -0.66, "bader_charges": {"Cl302": -0.71, "Hf199": 2.75}, "their_changes_from_the_clean_stack": {"Ti129": -0.05, "Hf199": -0.06}, "spin_on_the_near_atoms_muB": 0.0, "shift_of_the_oxide's_bands_eV_by_distance_from_that_interface": {"4 Å": -0.1, "8 Å": -0.11, "10 Å": -0.08, "13 Å": -0.04, "16 Å": 0.0}}, "r²SCAN": {"those_edges_as_the_layer_of_defects_shifts_them_eV": {"valence": -2.17, "conduction": 2.27}, "peaks_that_it_adds_in_that_gap": "none found", "bader_electrons_gained_by_the_electrode": -0.64, "bader_charges": {"Cl302": -0.69, "Ti129": 1.99, "Hf199": 2.7}, "their_changes_from_the_clean_stack": {"Ti129": -0.06, "Hf199": -0.06}, "spin_on_the_near_atoms_muB": 0.0, "shift_of_the_oxide's_bands_eV_by_distance_from_that_interface": {"4 Å": -0.1, "8 Å": -0.11, "10 Å": -0.08, "13 Å": -0.04, "16 Å": 0.0}}, "PBEsol": {"those_edges_as_the_layer_of_defects_shifts_them_eV": {"valence": -1.9, "conduction": 1.99}, "peaks_that_it_adds_in_that_gap": "none found", "bader_electrons_gained_by_the_electrode": -0.61, "bader_charges": {"Cl302": -0.65, "Ti129": 1.87, "Hf199": 2.59}, "their_changes_from_the_clean_stack": {"Ti129": -0.07, "Hf199": -0.06}, "spin_on_the_near_atoms_muB": 0.0, "shift_of_the_oxide's_bands_eV_by_distance_from_that_interface": {"4 Å": -0.09, "8 Å": -0.09, "10 Å": -0.07, "13 Å": -0.03, "16 Å": 0.01}}}, "run_times": ["survey of an interstitial's places with the learned potential PET-MAD (302 atoms): 221 s on 16 vCPUs (Intel Xeon).", "search of the defect's forms with the learned potential PET-MAD (302 atoms): 306 s on 16 vCPUs (Intel Xeon).", "relaxation with r²SCAN, 10 runs (301 to 302 atoms): 154 to 1,999 s each on 16 vCPUs (AMD EPYC, Intel Xeon).", "single point with r²SCAN, 4 runs (301 to 302 atoms): 286 to 1,208 s each on 32 vCPUs (AMD EPYC, AMD EPYC 9755).", "relaxations with a learned potential, and not DFT (302 atoms): 13 s on one shared H100.", "relaxation with r²SCAN (301 atoms): 29 s on one H100.", "single point with HSE06 (301 atoms): 254 s on one H200.", "single point with HSE06 (302 atoms): 270 s on one H100.", "single point with LAK, 2 runs (301 to 302 atoms): 704 to 2,047 s each on 32 vCPUs (AMD EPYC, AMD EPYC 9755).", "single point with PBEsol (301 atoms): 631 s on 32 vCPUs (AMD EPYC).", "single point with PBEsol (302 atoms): 40 s on one H100."]}